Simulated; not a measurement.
{"formula": "Cu2CdGeTe4", "space_group": "I-42m", "property": "Seebeck coefficient against doping and temperature", "of": {"carriers": "holes"}, "method": {"name": "Boltzmann equation at a constant relaxation time, on r²SCAN's bands with spin–orbit coupling and without rVV10", "program": "The DFT code and BoltzTraP2 26.3.1", "known_error": "In our tests on six undoped semimetals at 300 K, it had the wrong sign in four, and missed the measured coefficients by 9 to 177 μV/K. In our tests on 18 doped crystals with gaps under 1 eV in r²SCAN, it missed 76 measured coefficients by 24 μV/K in the median, and nine in ten by under 100."}, "notes": ["BoltzTraP2 interpolated the bands from 146 k-points that symmetry leaves distinct, and misses further points near the edges by about 3 meV.", "The undoped values hang on the gap, and the coefficient above all on the assumption that electrons and holes have the same relaxation time.", "Each mass is that of one parabolic band with as many holes and the same conductivity or Seebeck coefficient. Those are of the holes alone, and count the undoped crystal's own among them.", "The values without an axis are for grains of all orientations side by side.", "While one sign of carrier conducts, the coefficient depends on how the relaxation time changes with energy, and not on its length. The second set of values has scattering in proportion to the density of states, which in doped crystals missed measurements by more, nearly always falling short, and sometimes had the wrong sign.", "Doping only moves the Fermi level in the static crystal's bands, which is crude at 10²¹ per cm³. Phonon drag and polarons are left out, and whether the crystal can be so doped or so heated isn't calculated.", "The remaining notes are on the crystal's structure and ground state.", "r²SCAN+rVV10 puts Cu's and Ag's filled d levels too high, so such a compound's gap is typically 0.6 to 1.1 eV too narrow, and can close.", "With spin–orbit coupling a gap in r²SCAN+rVV10 is usually too narrow, so it needn't be nearer the real one than the gap without."], "caution": "Some of these results are doubtful; see the notes after them.", "values": {"net_doping_per_cm3": [1e+18, 1e+19, 1e+20, 1e+21], "seebeck_coefficient_microvolt_per_K": {"300 K": [-31, 95, 85, 33], "600 K": [-37, 4, 136, 65], "900 K": [-25, -7, 122, 95]}, "seebeck_coefficient_with_scattering_by_density_of_states_microvolt_per_K": {"300 K": [-84, -16, 42, 5], "600 K": [-72, -60, 43, 10], "900 K": [-57, -53, 1, 17]}, "seebeck_coefficient_by_axis_microvolt_per_K": {"a": {"300 K": [-46, 84, 86, 35], "600 K": [-51, -11, 135, 69], "900 K": [-41, -23, 116, 99]}, "c": {"300 K": [-2, 115, 84, 28], "600 K": [-7, 35, 137, 59], "900 K": [11, 28, 134, 87]}}, "conductivity_over_relaxation_time_1e18_per_ohm_m_s": {"300 K": [0.88, 0.99, 5.7, 41], "600 K": [2.8, 2.7, 5.7, 40], "900 K": [5.3, 5.2, 6.7, 39]}, "conductivity_over_relaxation_time_by_axis_1e18_per_ohm_m_s": {"a": {"300 K": [0.89, 0.96, 5.4, 41], "600 K": [2.8, 2.7, 5.4, 40], "900 K": [5.5, 5.4, 6.6, 39]}, "c": {"300 K": [0.86, 1.1, 6.3, 42], "600 K": [2.6, 2.7, 6.2, 41], "900 K": [4.9, 4.9, 6.9, 39]}}, "undoped_seebeck_coefficient_microvolt_per_K": {"300 K": -48, "600 K": -42, "900 K": -27}, "undoped_seebeck_coefficient_with_scattering_by_density_of_states_microvolt_per_K": {"300 K": -89, "600 K": -73, "900 K": -57}, "undoped_seebeck_coefficient_by_axis_microvolt_per_K": {"a": {"300 K": -62, "600 K": -56, "900 K": -42}, "c": {"300 K": -19, "600 K": -11, "900 K": 9}}, "undoped_conductivity_over_relaxation_time_1e18_per_ohm_m_s": {"300 K": 0.9, "600 K": 2.8, "900 K": 5.3}, "undoped_conductivity_over_relaxation_time_by_axis_1e18_per_ohm_m_s": {"a": {"300 K": 0.91, "600 K": 2.9, "900 K": 5.5}, "c": {"300 K": 0.87, "600 K": 2.7, "900 K": 4.9}}, "undoped_carriers_of_each_sign_per_cm3": {"300 K": 4.8e+18, "600 K": 1.7e+19, "900 K": 3.9e+19}, "fermi_level_below_the_valence_band_top_eV": {"300 K": [-0.01, 0.01, 0.12, 0.41], "600 K": [-0.03, -0.01, 0.1, 0.4], "900 K": [-0.04, -0.03, 0.06, 0.37]}, "conductivity_mass_in_electron_masses": {"300 K": [0.45, 0.45, 0.49, 0.68], "600 K": [0.49, 0.5, 0.53, 0.7], "900 K": [0.55, 0.55, 0.57, 0.73]}, "seebeck_mass_in_electron_masses": {"300 K": [0.61, 0.61, 0.65, 1.1], "600 K": [0.67, 0.67, 0.71, 1.1], "900 K": [0.76, 0.77, 0.8, 1.1]}, "highest_power_factor_over_relaxation_time_1e10_W_per_m_K2_s": {"300 K": 4.4, "600 K": 17, "900 K": 35}, "doping_at_that_power_factor_per_cm3": {"300 K": 1e+21, "600 K": 1e+21, "900 K": 1e+21}, "seebeck_coefficient_at_that_power_factor_microvolt_per_K": {"300 K": 33, "600 K": 65, "900 K": 95}, "with_a_coefficient_of_at_least_100_microvolt_per_K": {"highest_power_factor_over_relaxation_time_1e10_W_per_m_K2_s": {"300 K": 4.2, "600 K": 15, "900 K": 35}, "doping_at_that_power_factor_per_cm3": {"300 K": 7e+19, "600 K": 3e+20, "900 K": 9e+20}, "seebeck_coefficient_at_that_power_factor_microvolt_per_K": {"300 K": 100, "600 K": 100, "900 K": 100}}, "gap_of_these_bands_eV": 0.01}, "structure": {"cell": {"a": 6.151, "c": 11.918}, "sites": [["Cu", "4d", 0, 0.5, 0.25], ["Cd", "2a", 0, 0, 0], ["Ge", "2b", 0, 0, 0.5], ["Te", "8i", 0.2359, 0.2359, 0.3622]], "relaxed_in": "r²SCAN+rVV10", "starting_structure": "a calculated one from the Materials Project"}, "ground_state": {"method": "r²SCAN+rVV10", "program": "dft", "energy_above_hull_meV_per_atom": 13, "magnetic_order": "none"}, "notes_on_the_results": {"notes": ["The undoped crystal's own electrons and holes change the coefficient by 10 μV/K or more up to 10¹⁹ per cm³ at 300 K, up to 10²⁰ at 600 K and up to 10²⁰ at 900 K, and the second set's often at heavier doping and lower temperature too. Those values, of which some even have their sign reversed, hang on the gap, and on giving electrons and holes the same relaxation time. r²SCAN usually makes a gap too narrow. HSE06 gives these bands a gap of 0.48 eV.", "The bands have next to no gap or overlap, against a gap of 0.17 eV without spin–orbit coupling. A narrow gap or an overlap can change much with the method, and these results with it.", "Within 0.3 eV of their top, the valence bands have maxima at Γ (one valley, shared by 2 bands).", "The highest power factor is sought among the dopings of 10¹⁷ to 10²¹ per cm³ that give the coefficient the carriers' own sign, and leave the Fermi level within 0.5 eV of the gap. At 300, 600 and 900 K it is still rising at one of those limits. At 300, 600 and 900 K its coefficient is under 100 μV/K in size, so the carriers' own conduction of heat would leave a poor thermoelectric."]}, "run_times": {"this_property": ["r²SCAN single point, 2 runs (8 atoms): 8 s (75 k-points) and 17 s (200 k-points) on 4 vCPUs (AMD EPYC).", "r²SCAN single point with band energies, 4 runs (8 atoms, 5×5×5 k-mesh): from 9 s (bands at 7 k-points) to 25 s (bands at 70 k-points) on 4 vCPUs (AMD EPYC), summing to 57 s.", "r²SCAN+SOC single point with band energies, 4 runs (8 atoms, 75 k-points): from 24 s (bands at 13 k-points) to 52 s (bands at 77 k-points) on 16 vCPUs (AMD EPYC), summing to 2.5 min.", "BoltzTraP2, band interpolation and Boltzmann transport (8 atoms, 8 bands, 146 irreducible k-points): 10 s on 4 vCPUs (AMD EPYC).", "BoltzTraP2, band interpolation and search for valleys (8 atoms, 8 bands, 146 irreducible k-points): 6 s on 4 vCPUs (AMD EPYC).", "Together these used 46 vCPU-minutes."]}}